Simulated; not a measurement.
{"formula": "NaLiH2", "space_group": "R-3m", "property": "relaxed structure and formation energy", "method": {"name": "r²SCAN", "program": "dft", "known_error": "On compounds other than oxides and halides in our tests, it missed measured formation enthalpies by 0.06 eV per atom and volumes by 1.6% on average. Its competing phases and elements may have used any of our builds. Put on one zero, their energies agreed within 0.13 meV per atom in nine of ten, but about one magnetic run in fifty ended in another state."}, "notes": ["A learned potential took the relaxation's first steps, and DFT finished it. No distortion of lower symmetry was looked for, except any that an order of spins or orbitals brings, so the crystal may be unstable against one.", "The hull is built from a list of measured and predicted phases of these elements, in the same method. Most of those were relaxed by a learned potential and then loosely by DFT, which in a few left the potential's cell as it was.", "The formation energy leaves out zero-point energy, which matters with so much hydrogen.", "The formation energy is relative to bcc Na, bcc Li and H₂ molecules.", "The gap in r²SCAN is typically 20 to 30% too narrow, by our tests."], "values": {"formation_energy_eV_per_atom": -0.334, "energy_above_hull_meV_per_atom": 44, "cohesive_energy_eV_per_atom": 2.17, "band_gap_eV": 4.7, "gap_is_direct": false, "least_direct_gap_eV": 4.78, "density_g_per_cm3": 1.21, "volume_Å3_per_atom": 10.92, "magnetic_order": "none", "dimensions_of_bonding": 3, "is_polar": false, "nearest_neighbours_Å": {"Li–H": 2.14, "Na–H": 2.31}, "neighbours": {"Na": "6 H at 2.31 Å [NaH₆ octahedron, angles 86 to 94°]", "Li": "6 H at 2.14 Å [LiH₆ octahedron, angles 86 to 94°]", "H": "3 Li at 2.14 Å and 3 Na at 2.31 Å"}, "shortest_distances_of_other_pairs_Å": {"Na–Na": 3.13, "Li–Li": 3.13, "Na–Li": 3.14}, "lowest_mixture_of_other_formulas": [{"formula": "LiH", "space_group": "Fm-3m", "share_of_atoms": 0.5, "formation_energy_eV_per_atom": -0.468, "structure_is_from": "the Materials Project"}, {"formula": "NaH", "space_group": "Fm-3m", "share_of_atoms": 0.5, "formation_energy_eV_per_atom": -0.288, "structure_is_from": "the Materials Project"}], "energy_above_that_mixture_meV_per_atom": 44}, "structure": {"cell": {"a": 3.132, "c": 15.423}, "sites": [["Na", "3a", 0, 0, 0], ["Li", "3b", 0, 0, 0.5], ["H", "6c", 0, 0, 0.2406]], "relaxed_in": "r²SCAN", "before_relaxation": {"source": "a calculated one from the Alexandria database", "space_group": "R-3m", "cell": {"a": 3.12, "c": 15.368}, "sites": [["Na", "3a", 0, 0, 0], ["Li", "3b", 0, 0, 0.5], ["H", "6c", 0, 0, 0.2394]]}}, "notes_on_the_results": {"notes": ["Through its 6 H, Na shares edges with 6 Na and 6 Li, and corners with 6 Li. Through its 6 H, Li shares edges with 6 Na and 6 Li, and corners with 6 Na.", "Another structure of this formula, one from Alexandria in space group Pna2_1, lies 5 meV per atom above the crystal, which counts as a tie, and its volume is about 20% larger.", "No moments survive from a start with parallel spins.", "The band gap is indirect, from a point near k = (0.25, 0.25, 0) to Γ. The least direct gap lies at the zone-boundary point k = (0, 0.5, 1). Here k is in the reciprocal axes of the conventional cell."]}, "run_times": {"relaxation_and_ground_state": ["The learned potential PET-MAD, first guess at the structure, which DFT may not use (4 atoms): 9 s on 4 vCPUs (Intel Xeon).", "r²SCAN single point, 2 runs (4 atoms): 4 s (256 k-points, spin-polarised) and 5 s (864 k-points) on 4 vCPUs (Intel Xeon).", "r²SCAN relaxation (4 atoms, 256 k-points, 5 steps): 6 s on 4 vCPUs (Intel Xeon).", "r²SCAN single point with band energies, 2 runs (4 atoms, 256 k-points): 4 s (bands at 32 k-points) and 6 s (bands at 151 k-points) on 4 vCPUs (Intel Xeon).", "Together these used 2.3 vCPU-minutes."]}}